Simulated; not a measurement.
{"about": "The threshold displacement energy is the least kinetic energy that one atom of a crystal has to be given for a defect to be left behind. It decides which ions and electrons damage the crystal in plasma etching, ion implantation and electron microscopy, and it depends strongly on the direction of the kick.", "case": "In, bonded to 4 As, in InGaAs2 (CuAu-ordered zinc blende structure), kicked in one direction (about 3° off [−1 −1 −1], 67° from pointing at a bonded neighbour)", "series": ["Displacing In, bonded to 4 As, in InGaAs2 (CuAu-ordered zinc blende structure), as the kick's direction (indexed in pseudo-cubic axes) changes", "Displacing an atom A, bonded to 4 Z, in crystals AXZ2 of the CuAu-ordered zinc blende structure, with the kick's direction fixed (about 3° off [−1 −1 −1], 67° from pointing at a bonded neighbour), as the crystal changes"], "method": "Born–Oppenheimer molecular dynamics in r²SCAN, in VASP (plane waves to 300 eV, the PAW files In_d_GW, Ga, As, one mean-value k-point, no spin, and Gaussian smearing of 0.1 eV), in a cell of 144 atoms at the lattice constants of r²SCAN. One atom of the relaxed crystal is given the kick, and our own velocity Verlet integrator moves the atoms on VASP's forces. Friction on the half of the atoms that lie farthest from the kick stands in for the rest of the crystal. A trajectory ends once every atom is back on a site of its own element, though not necessarily its first one, or once the damage has stopped changing. What is left is then relaxed, and counts as damage if an atom is still out of place and the cell lies over 0.5 eV above the perfect one. The kick is raised in strides of 20%, or more while no atom gets far, and the first stride that leaves damage is halved. Where an atom first went over 1.8 bonds and came back, at under two thirds of the threshold, the kicks 9.5% on either side are tried too. This ordered crystal stands in for the alloy in chips, which is random.", "limits": "The nuclei are classical and start at rest, with no thermal or zero-point motion, which would blur the threshold. The electrons stay in their lowest state without spin, so excited states and doping play no part. The cell as a whole is neutral, though a vacancy and an interstitial in it can take opposite charges. Damage counts as lasting if it's still there at the end, however small the barrier to its healing, so much of it may not survive at room temperature. A stronger kick doesn't always leave more damage, and a narrow window of damage can be missed between the kicks that were tried, or below them.", "tests_of_the_method": "The cell's size, the friction and the rules for ending a trajectory were tested without DFT, on 180 thresholds in eight classical models of Si, diamond, SiC, GaN, CdTe, quartz and MgO, against longer runs in cells of about 4,000 atoms with no friction, and with the damage relaxed in both. Of the thresholds for any damage, 60% were the same and 86% within 20%, but 8% differed by over a factor of 1.5, and those for a vacancy and an interstitial did about as well. In the same models a search in steps of 9.5% found a lower window of damage in a tenth of the cases, a median 30% lower. The PAW files' errors at short range are from two free atoms' energy in r²SCAN, in VASP at 400 eV, less that with all electrons, in PySCF. Of 24 relaxed vacancy–interstitial pairs that were drawn at random (in Al2O3, AlN, GaAs, Ge, MgO, Si3N4, SiC, SiGe, SiO2), and run for 0.5 ps at about 250 K, 24 lasted. ", "lab_check": "In tetrahedral semiconductors this method passed its check against measurements. It sets r²SCAN's least threshold for a vacancy and an interstitial, over 10 to 16 directions, against one study's least threshold for each atom, as measured by irradiation with electrons: Si in Si, 10.4 against 12.9 eV (−19%, Loferski and Rappaport, Phys. Rev. 111, 432 (1958)); Ge in Ge, 9.52 against 14.5 eV (−34%, Loferski and Rappaport, Phys. Rev. 111, 432 (1958)); C in diamond, 31.1 against 35 eV (−11%, Phys. Rev. B 14, 3690 (1976)); C in SiC (3C), 18 against 21 eV (−14%, Limoge, C. R. Physique 9, 370 (2008)); As in GaAs, 10.4 against 10 eV (+4%, Barry et al., IEEE Trans. Nucl. Sci. 37, 1726 (1990)); P in InP, 10.4 against 8 eV (+30%, Massarani and Bourgoin, Phys. Rev. B 34, 2470 (1986)); Ga in GaN, 23.7 against 19 eV (+25%, IEEE Trans. Nucl. Sci. (2002)). The median error is 19%, against a pass mark of 25%. Of the 13 pairs whose measured values differ by a factor of 1.5 or more, 11 are in the right order, against a mark of 80%, and the error in their log ratios is 32% of those ratios' size, against a mark of 50%. Our rule for an empty site was changed after InP's first results had been seen. That is 7 of the 14 atoms that were planned, and the rest were left out for their cost and their little use in chips. Indium in InP wasn't among them, as its two measurements disagree (3 to 4 eV, and 6.7), but our 10.4 eV is at least 55% over both, and with 6.7 the pairs' order would just miss its mark. Our damage may be among any element and has to last only a picosecond or less, whereas a measurement is put down to one element, and sees only defects that last far longer.", "crystal_in_r²SCAN": {"name": "InGaAs2 (CuAu-ordered zinc blende structure)", "axes_in_which_directions_are_indexed_Å": {"a": [4.153, 4.153, 0.0], "b": [-4.153, 4.153, 0.0], "c": [0.0, 0.0, 5.921]}, "volume_per_atom_Å³": 25.53, "masses_Da": {"In": 114.82, "Ga": 69.72, "As": 74.92}, "shortest_distance_between_the_supercell's_images_Å": 17.2, "the_struck_atom's_bonds_Å": {"As": [2.62, 2.62, 2.62, 2.62]}, "the_struck_atom's_Bader_charge": 0.78, "mean_Bader_charges": {"In": 0.78, "Ga": 0.68, "As": -0.73}}, "direction": {"name": "about 3° off [−1 −1 −1], 67° from pointing at a bonded neighbour", "unit_vector": [0.013, -0.784, -0.621], "atoms_near_its_line": [{"element": "As", "ahead_Å": 0.64, "aside_Å": 2.54}, {"element": "As", "ahead_Å": 0.96, "aside_Å": 2.44}, {"element": "As", "ahead_Å": 1.02, "aside_Å": 2.41}, {"element": "In", "ahead_Å": 3.26, "aside_Å": 2.58}, {"element": "Ga", "ahead_Å": 3.44, "aside_Å": 2.36}, {"element": "Ga", "ahead_Å": 3.49, "aside_Å": 2.28}, {"element": "As", "ahead_Å": 4.22, "aside_Å": 2.51}, {"element": "As", "ahead_Å": 4.28, "aside_Å": 2.42}, {"element": "As", "ahead_Å": 4.31, "aside_Å": 2.1}]}, "threshold_displacement_energy_in_r²SCAN": {"for_any_lasting_damage": {"eV": 8.69, "between_eV": [8.29, 9.09]}, "for_a_vacancy_and_an_interstitial": {"eV": 8.69, "between_eV": [8.29, 9.09]}, "about": "Each is the middle of the two kicks that it lies between. The second needs an empty site: one that is left over when as many sites as possible are each given an atom of their own, within 0.8 of their shortest bond, or 0.65 for an atom of another element that has a nearer site. The second is usually sought up to three times the first, or 153 eV. The first also counts switched bonds and swapped atoms, if they cost over 0.5 eV. Either counts damage among any of the crystal's elements, and not only the struck one."}, "kicks_tried_in_r²SCAN": [{"kick_eV": 6.91, "outcome": "no damage: the crystal healed", "farthest_move_of_the_struck_atom_Å": 3.02, "most_kinetic_energy_of_another_atom_eV": 2.4, "fs": 748, "steps": 119, "drift_in_energy_as_percent_of_the_kick": 2.3}, {"kick_eV": 8.29, "outcome": "no damage: the crystal healed as it was relaxed", "farthest_move_of_the_struck_atom_Å": 3.62, "most_kinetic_energy_of_another_atom_eV": 0.2, "fs": 466, "steps": 76, "drift_in_energy_as_percent_of_the_kick": 1.5}, {"kick_eV": 9.09, "outcome": "damage (empty sites: 1 In; atoms between sites or sharing one: 1 In)", "farthest_move_of_the_struck_atom_Å": 5.2, "most_kinetic_energy_of_another_atom_eV": 0.3, "stored_energy_eV": 4.8, "fs": 931, "steps": 139, "drift_in_energy_as_percent_of_the_kick": -5.0}, {"kick_eV": 9.95, "outcome": "damage (empty sites: 1 In; atoms between sites or sharing one: 1 In)", "farthest_move_of_the_struck_atom_Å": 5.19, "most_kinetic_energy_of_another_atom_eV": 0.4, "stored_energy_eV": 4.8, "fs": 693, "steps": 109, "drift_in_energy_as_percent_of_the_kick": 1.4}], "course_of_the_weakest_damaging_kick_in_r²SCAN": {"kick_eV": 9.09, "columns": ["fs", "the struck atom's distance from its site, Å", "its kinetic energy, eV", "the cell's potential energy, eV"], "rows": [[8.04, 0.31, 8.69, 0.31], [10.99, 0.42, 8.45, 0.51], [16.99, 0.65, 8.01, 0.95], [23.17, 0.87, 7.55, 1.36], [32.79, 1.21, 6.89, 1.91], [49.94, 1.76, 5.65, 2.92], [73.68, 2.42, 3.63, 4.57], [113.23, 3.18, 1.16, 5.89], [165.73, 3.67, 0.26, 6.33], [248.23, 4.02, 0.06, 7.3], [375.73, 4.17, 0.13, 6.27], [563.23, 4.91, 0.11, 5.97], [840.73, 4.83, 0.0, 5.89]], "highest_potential_energy": {"eV": 7.35, "as_percent_of_the_kick": 81, "fs": 225.7, "the_struck_atom's_distance_from_its_site_Å": 3.96}, "most_kinetic_energy_of_another_atom": {"element": "As", "eV": 0.27, "fs": 135.7}, "closest_approaches_Å": {"As–As": 3.21, "As–Ga": 2.29, "As–In": 2.44, "Ga–Ga": 3.56, "Ga–In": 2.69, "In–In": 2.7}, "error_of_the_PAW_files_for_two_free_atoms_that_close_as_percent_of_the_kick": "No two atoms came within the range that was tested."}, "what_it_leaves_in_r²SCAN": {"kick_eV": 9.09, "the_struck_atom_ends": "between sites, 4.9 Å from its start", "empty_sites": [{"element": "In", "from_the_struck_atom's_site_Å": 0.0}], "atoms_out_of_place": 1, "those_atoms": [{"atom": "the struck In (number 0)", "moved_Å": 4.94, "nearest_site": "As", "from_that_site_Å": 2.43, "from_the_nearest_empty_site_or_its_periodic_image_Å": 4.94, "neighbours_Å": [["As", 2.58], ["As", 2.59], ["As", 2.59], ["As", 2.66], ["Ga", 3.15], ["Ga", 3.15], ["Ga", 3.16], ["In", 3.17]]}], "atoms_that_took_a_like_atom's_site": 0, "stored_energy_eV": 4.8, "stored_as_percent_of_the_kick": 53}, "energies_by_method": {"about": "Single points in VASP, without spin, on the r²SCAN structures from the kick of 9.09 eV, each less the perfect cell's energy in the same method. They show how far the methods agree on the energies behind the threshold, and aren't thresholds themselves.", "potential_energy_of_its_highest_frame": {"r²SCAN": {"eV": 7.35}, "PBEsol": {"eV": 6.36, "percent_over_r²SCAN": -13.5}, "RPBE": {"eV": 6.19, "percent_over_r²SCAN": -15.8}, "HSE06": {"eV": 7.58, "percent_over_r²SCAN": 3.1}, "with_other_settings": {"r²SCAN on four k-points": {"eV": 7.36, "percent_over_r²SCAN": 0.1}, "r²SCAN at 500 eV, with the PAW files In_d_GW, Ga_d_GW, As_GW": {"eV": 7.35, "percent_over_r²SCAN": 0.0}}, "the_methods_agree_on_its_sign": true}, "energy_stored_in_the_relaxed_damage": {"r²SCAN": {"eV": 4.8}, "PBEsol": {"eV": 4.1, "percent_over_r²SCAN": -14.5}, "RPBE": {"eV": 4.04, "percent_over_r²SCAN": -15.8}, "HSE06": {"eV": 5.01, "percent_over_r²SCAN": 4.4}, "with_other_settings": {"r²SCAN on four k-points": {"eV": 4.81, "percent_over_r²SCAN": 0.4}, "r²SCAN at 500 eV, with the PAW files In_d_GW, Ga_d_GW, As_GW": {"eV": 4.82, "percent_over_r²SCAN": 0.5}}, "the_methods_agree_on_its_sign": true}, "spin": "In r²SCAN, a start from parallel moments on the atoms around the damage finds no lower state with spin."}, "projectiles_from_r²SCAN's_threshold_for_any_damage": {"about": "The least energy with which each could hand a free atom of this element 8.69 eV, in one head-on collision. These aren't a real ion's thresholds: it loses energy on its way in and pushes on several atoms at once, but in a compound can hand on more by way of another element's atom.", "ions_eV": {"H": 252.0, "He": 66.7, "B": 27.6, "F": 17.8, "Ar": 11.3, "As": 9.09, "Xe": 8.73}, "electron_keV": 341.0}, "doubts": ["Some of these results are doubtful; see the notes after them."], "structures": {"about": "Lengths are in Å, positions are Cartesian, and atoms are counted from 0.", "primitive_cell": {"symbols": ["In", "Ga", "As", "As"], "cell": [[4.1531, 0.0, 0.0], [0.0, 4.1531, 0.0], [0.0, 0.0, 5.9211]], "positions": [[0.0, 0.0, 0.0], [2.0765, 2.0765, 2.9606], [0.0, 2.0765, 1.5979], [2.0765, 0.0, 4.3232]]}, "struck_atom_of_the_primitive_cell": 0, "supercell_in_primitive_vectors": [[3, 0, 2], [0, 3, 2], [-3, 0, 2]], "struck_atom_of_the_supercell": {"number": 0, "starts_at": [-8.306, 0.0, 11.842]}, "supercell_after_the_kick_of_9.09_eV": {"symbols": ["In", "Ga", "As", "As", "In", "Ga", "As", "As", "In", "Ga", "As", "As", "In", "Ga", "As", "As", "In", "Ga", "As", "As", "In", "Ga", "As", "As", "In", "Ga", "As", "As", "In", "Ga", "As", "As", "In", "Ga", "As", "As", "In", "Ga", "As", "As", "In", "Ga", "As", "As", "In", "Ga", "As", "As", "In", "Ga", "As", "As", "In", "Ga", "As", "As", "In", "Ga", "As", "As", "In", "Ga", "As", "As", "In", "Ga", "As", "As", "In", "Ga", "As", "As", "In", "Ga", "As", "As", "In", "Ga", "As", "As", "In", "Ga", "As", "As", "In", "Ga", "As", "As", "In", "Ga", "As", "As", "In", "Ga", "As", "As", "In", "Ga", "As", "As", "In", "Ga", "As", "As", "In", "Ga", "As", "As", "In", "Ga", "As", "As", "In", "Ga", "As", "As", "In", "Ga", "As", "As", "In", "Ga", "As", "As", "In", "Ga", "As", "As", "In", "Ga", "As", "As", "In", "Ga", "As", "As", "In", "Ga", "As", "As", "In", "Ga", "As", "As"], "cell": [[12.4592, 0.0, 11.8422], [0.0, 12.4592, 11.8422], [-12.4592, 0.0, 11.8422]], "positions": [[-8.3, -4.03, 8.98], [-6.36, 2.06, 14.71], [-8.31, 1.74, 13.26], [-6.24, 0.01, 16.16], [-8.3, 3.98, 11.93], [-6.24, 6.21, 14.77], [-8.31, 6.18, 13.42], [-6.21, 4.14, 16.13], [-8.31, 4.05, 17.65], [-6.1, 6.16, 20.76], [-8.31, 6.21, 19.36], [-6.21, 4.12, 22.11], [-8.31, 8.36, 17.61], [-6.08, 10.66, 20.77], [-8.31, 10.52, 19.28], [-6.1, 8.33, 22.16], [-4.12, 0.04, 5.92], [-2.08, 2.06, 8.88], [-4.17, 2.08, 7.55], [-2.12, 0.01, 10.27], [-4.31, 0.02, 11.75], [-2.12, 2.07, 14.78], [-4.2, 2.05, 13.43], [-2.1, 0.01, 16.17], [-4.18, -0.01, 17.75], [-2.07, 2.06, 20.72], [-4.15, 2.06, 19.36], [-2.03, 0.01, 22.11], [-4.19, 4.12, 11.84], [-2.09, 6.22, 14.82], [-4.15, 6.22, 13.43], [-2.07, 4.14, 16.17], [-4.15, 4.12, 17.75], [-2.05, 6.21, 20.73], [-4.11, 6.22, 19.33], [-2.05, 4.15, 22.09], [-4.16, 8.3, 11.84], [-2.05, 10.4, 14.81], [-4.13, 10.39, 13.43], [-2.06, 8.31, 16.16], [-4.13, 8.31, 17.75], [-2.05, 10.42, 20.73], [-4.1, 10.4, 19.33], [-2.08, 8.31, 22.08], [-3.98, 8.35, 23.87], [-2.1, 10.41, 26.65], [-4.2, 10.48, 25.32], [-2.09, 8.31, 28.0], [0.15, 0.02, -0.09], [2.2, 2.06, 2.87], [0.04, 2.06, 1.59], [2.08, 0.01, 4.31], [0.03, -0.01, 5.91], [2.06, 2.06, 8.88], [0.0, 2.06, 7.52], [2.07, -0.01, 10.25], [-0.03, 0.01, 11.84], [2.06, 2.1, 14.79], [-0.02, 2.08, 13.44], [2.03, 0.01, 16.14], [-0.04, 0.04, 17.76], [2.06, 1.97, 20.81], [0.01, 2.08, 19.39], [2.42, 0.02, 22.29], [0.0, 4.12, 5.91], [1.94, 6.16, 8.92], [-0.05, 6.22, 7.49], [2.06, 4.12, 10.27], [-0.04, 4.15, 11.85], [2.08, 6.24, 14.85], [0.0, 6.2, 13.48], [2.07, 4.15, 16.19], [0.0, 4.14, 17.78], [2.09, 6.19, 20.75], [0.02, 6.23, 19.37], [2.11, 4.12, 22.1], [0.04, 4.13, 23.68], [2.09, 6.22, 26.62], [0.0, 6.22, 25.27], [2.05, 4.14, 27.97], [-0.17, 8.35, 12.03], [2.22, 10.41, 14.75], [0.04, 10.48, 13.48], [2.09, 8.33, 16.16], [0.02, 8.31, 17.76], [2.09, 10.37, 20.73], [0.01, 10.38, 19.37], [2.08, 8.29, 22.09], [0.01, 8.3, 23.69], [2.07, 10.39, 26.61], [-0.02, 10.39, 25.27], [2.03, 8.31, 27.97], [-0.02, 8.31, 29.6], [1.92, 10.65, 32.62], [-0.06, 10.4, 31.17], [1.95, 8.33, 34.0], [4.15, 0.01, 5.91], [6.25, 2.06, 8.88], [4.15, 2.09, 7.54], [6.24, -0.01, 10.25], [4.15, 0.0, 11.84], [6.25, 2.1, 14.79], [4.15, 2.08, 13.44], [6.27, 0.01, 16.14], [4.15, 0.22, 17.63], [6.24, 1.97, 20.82], [4.15, 2.1, 19.41], [5.88, 0.02, 22.29], [4.15, 4.16, 11.85], [6.22, 6.24, 14.85], [4.15, 6.21, 13.47], [6.23, 4.15, 16.18], [4.15, 4.15, 17.79], [6.22, 6.19, 20.75], [4.15, 6.23, 19.37], [6.19, 4.12, 22.1], [4.16, 8.45, 12.14], [6.09, 10.4, 14.75], [4.15, 10.79, 13.26], [6.22, 8.33, 16.16], [4.15, 8.31, 17.77], [6.22, 10.38, 20.73], [4.15, 10.4, 19.36], [6.23, 8.29, 22.09], [4.15, 8.27, 23.69], [6.24, 10.39, 26.61], [4.15, 10.37, 25.27], [6.28, 8.31, 27.96], [8.34, 0.01, 11.84], [10.43, 2.07, 14.78], [8.33, 2.08, 13.44], [10.4, 0.01, 16.16], [8.35, 4.15, 11.84], [10.4, 6.22, 14.82], [8.31, 6.2, 13.48], [10.38, 4.14, 16.17], [8.31, 4.14, 17.79], [10.35, 6.21, 20.73], [8.29, 6.23, 19.37], [10.36, 4.14, 22.09], [8.29, 8.31, 17.76], [10.35, 10.41, 20.73], [8.29, 10.38, 19.36], [10.39, 8.31, 22.08]]}}, "notes_on_the_results": {"doubts": ["At 9.09 eV the total energy drifted by -0.5 eV, or 5% of the kick."]}, "run_times": ["r²SCAN relaxation of the crystal's own cell in VASP (4 atoms): 435 s on 16 vCPUs (Intel Xeon).", "r²SCAN relaxation in VASP (144 atoms): 983 s on 32 vCPUs (AMD EPYC).", "a leg of a r²SCAN trajectory in VASP, 13 runs (144 atoms): 906 to 3,749 s each on 32 vCPUs (AMD EPYC, Intel Xeon).", "r²SCAN relaxation after a trajectory, in VASP, 3 runs (144 atoms): 689 to 1,076 s each on 32 vCPUs (AMD EPYC).", "single points in VASP (r²SCAN, PBEsol, RPBE), 3 runs (144 atoms): 459 to 638 s each on 32 vCPUs (AMD EPYC).", "single point in VASP (r²SCAN), 7 runs (144 atoms): 579 to 1,579 s each on 32 vCPUs (AMD EPYC, Intel Xeon).", "single points in VASP (r²SCAN, HSE06), 3 runs (144 atoms): 6,561 to 9,093 s each on 32 vCPUs (AMD EPYC).", "r²SCAN single point in VASP, with Bader's charges by critic2 (144 atoms): 457 s on 32 vCPUs (Intel Xeon)."]}